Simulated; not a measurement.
{"subject": "Diffusion of one Cu adatom at an A step (with a square microfacet) of Ru(0001)", "series": ["Adatoms at an A step (with a square microfacet) of Ru(0001), in which the adatom changes", "Cu adatoms at an A step (with a square microfacet) of metals' close-packed faces, in which the substrate's metal changes"], "substrate": "The cell has Ru₁₀₈ and one adatom, in 8.07 × 19.12 Å at 90°, and is 24.5 Å high. It was cut from the hcp crystal (a = 2.691 Å in PBEsol, and r²SCAN+rVV10's c/a of 1.577), with close-packed rows along x, and its lowest 54 atoms are held. The slab is the vicinal (1 0 -1 8) face, whose straight steps have no kinks and lie only four or five rows apart. The clean slab was relaxed in each semilocal method, also from one random shake, which found nothing lower by over 0.02 eV. No other reconstruction was tried, whatever the real face does.", "method": {"PBEsol": "Plane-wave PAW in the DFT code, with a cutoff of 420 eV (the middle of a smooth one), 4 × 2 k-points shifted off Γ, Gaussian smearing of 0.15 eV extrapolated to zero, and a dipole correction. Sites and saddles were run without spin, unless a test of each found a lower magnetic state. Each site and saddle is converged to 0.03 eV/Å on DFT's own forces, and each saddle's DFT curvature along its path is negative or nearly zero, unless a doubt says otherwise. Forces had an SCF tolerance of 1e-6 eV an atom, which is looser than the default. Each energy had the default, and the program's search for lower electronic states. In a magnetic slab that search keeps the order of the slab's moments.", "r²SCAN+rVV10": "Converged in the same way at its own lattice constant (+0.2%), with a cutoff of 450 eV. Its points began at PBEsol's, and it had no search of its own for other sites or paths.", "RPBE": "Converged in the same way at its own lattice constant (+1.6%), with a cutoff of 420 eV. Its points began at PBEsol's, and it had no search of its own for other sites or paths.", "search": "The learned potential PET-MAD-S v1.6.0 and then PET-OMAD-S v1.0.0, corrected to this case's 34 PBEsol points, proposed the structures. From 18 unlike places it found 8 sites and traced 6 paths between sites, and 3 exchanges with one surface atom, of which DFT followed the lowest if it came within about 0.6 eV of the hops. Every energy here is DFT's, but which sites a saddle joins, and the stability of each point in other directions, rest on that corrected potential. An exchange that DFT didn't follow can still end far below the adatom's lowest site.", "left_out": "The energies have no zero-point or thermal part, and no spin–orbit coupling. The cell is neutral, and the surface has no defects but those named."}, "known_errors": ["Against 5 measured barriers along steps, r²SCAN+rVV10's median error is 35% (0.27 eV), and against 10 measured Ehrlich–Schwoebel barriers it is 0.15 eV (120% of their mean size), with 0.68 eV the worst. PBEsol's are 39% and 136%, and RPBE's 30% and 98%. Always guessing the median measured value would err by 18% and 0.05 eV (44%), so both miss our marks. It was noticed afterwards that one measured descent probably counts from a trap at the step's brink. Counted so, r²SCAN+rVV10's median error falls to 0.10 eV (85%), which still misses. Real steps have kinks, at which descent can be easier. On flat faces, mostly of metals, r²SCAN+rVV10's barriers have a median error of 26% against 87 measurements, which misses our mark of 20%.", "Against 26 measured adsorption energies of metal atoms, nearly all on metals, r²SCAN+rVV10's median error is 26% (0.53 eV; always guessing the measured median gives 15%), and it binds too strongly in 21. That misses our mark of 10%.", "A harder search from other starts, begun on another potential, was made for 7 random cases of this sort (1 slower one had not ended, and may do worse). It changed none of 27 barriers by over 0.03 eV, and 1 more had a value in only one of the searches. Rearranged structures are only met by chance, and it met one over 0.1 eV below the usual search's lowest in none of those cases.", "In 4 random cases at steps, one more layer with a finer k-mesh and more vacuum changed barriers by a mean of 0.02 eV (4% of their mean size) and at most 0.05 eV, and adsorption energies by a mean of 0.01 eV (1% or less of their mean size) and at most 0.01 eV. It changed one case's Ehrlich–Schwoebel barriers by more, from +0.09 to -0.06 eV by a hop, and from -0.07 to -0.16 by exchange. Wider terraces weren't tried. "], "meanings": "An adsorption energy is from the clean slab and the free atom, and is negative where the atom binds. The terrace's hop runs along the step, between the first and second rows behind the edge's own. A barrier for descending counts from the lowest site at the brink, or from the terrace's if the brink has none. An Ehrlich–Schwoebel barrier is the descent's saddle less that of the terrace's hop. In an exchange the adatom takes the place of an atom of the edge, and pushes it out to the step's foot. Exchange on the terrace and along the foot isn't covered, though on some (100) faces it is the terrace's easier move.", "doubts": ["Some of these results are doubtful; see the notes after them."], "energies_eV": {"barrier for hopping on the terrace": {"PBEsol": 0.125, "r²SCAN+rVV10": 0.125, "RPBE": 0.096}, "barrier for hopping along the step's foot": {"PBEsol": 0.55, "r²SCAN+rVV10": 0.538, "RPBE": 0.442}, "barrier for descending by a hop": {"PBEsol": 0.441, "r²SCAN+rVV10": 0.458, "RPBE": 0.324}, "Ehrlich–Schwoebel barrier, by a hop": {"PBEsol": 0.385, "r²SCAN+rVV10": 0.422, "RPBE": 0.272}, "energy at the step's foot, from the terrace": {"PBEsol": -0.871, "r²SCAN+rVV10": -0.86, "RPBE": -0.695}, "adsorption energy at the step's foot": {"PBEsol": -4.394, "r²SCAN+rVV10": -4.418, "RPBE": -3.392}}, "agreement_between_methods": ["The barrier for hopping along the step's foot spans 0.108 eV among these 3 methods, or 21% of their mean size.", "The adsorption energy at the step's foot spans 1.026 eV among these 3 methods, or 25% of their mean size.", "They agree on the sign of each energy that more than one of them gives."], "rates_per_second": {"about": "At 25, 100, 250 and 400 °C, for crossing one copy of that saddle from the site that its barrier counts from, by transition-state theory with no tunnelling or recrossing. Every method takes PBEsol's prefactors, which treat the adatom alone, on a held slab, as a quantum harmonic oscillator. The prefactors haven't been checked against measurements, and an error of 0.1 eV in a barrier changes a rate 49-fold at 25 °C and 5.6-fold at 400 °C.", "hopping on the terrace": {"prefactor": "2.1e12, 2.1e12, 2.1e12, 2.1e12 (from vibrations of 2.7, 2.7 and 5.8 THz at the site, and 3.4 and 5.9 THz across the saddle)", "note": "The barrier is under 3 kT from 100 °C in RPBE, and from 250 °C in PBEsol and r²SCAN+rVV10. The motion is then no longer by separate hops, and the rate is only a scale.", "PBEsol": "1.6e10, 4.2e10, 1.3e11, 2.4e11", "r²SCAN+rVV10": "1.6e10, 4.2e10, 1.3e11, 2.4e11", "RPBE": "4.9e10, 1.0e11, 2.5e11, 3.9e11", "fastest_over_slowest": "3.1, 2.5, 1.9, 1.6"}, "hopping along the step's foot": {"prefactor": "5.7e12, 5.6e12, 5.6e12, 5.6e12 (from vibrations of 3.6, 4.0 and 5.6 THz at the site, and 2.4 and 6.1 THz across the saddle)", "PBEsol": "2.9e3, 2.1e5, 2.8e7, 4.3e8", "r²SCAN+rVV10": "4.6e3, 3.1e5, 3.7e7, 5.2e8", "RPBE": "1.9e5, 6.0e6, 3.1e8, 2.7e9", "fastest_over_slowest": "67, 29, 11, 6.4"}, "descending by a hop": {"prefactor": "1.8e12, 1.8e12, 1.8e12, 1.8e12 (from vibrations of 2.2, 2.4 and 5.9 THz at the site, and 3.0 and 5.7 THz across the saddle)", "PBEsol": "6.4e4, 2.0e6, 1.0e8, 9.1e8", "r²SCAN+rVV10": "3.3e4, 1.2e6, 7.0e7, 6.8e8", "RPBE": "6.1e6, 7.6e7, 1.4e9, 6.8e9", "fastest_over_slowest": "1.8e2, 65, 20, 10"}}, "sites_and_saddles_in_PBEsol": {"terrace site": {"nearest_neighbours_A": "2 Ru at 2.48, 1 Ru at 2.49", "distance_beyond_the_edge's_row_A": -2.98, "height_over_the_edge's_row_A": 1.93, "most_displaced_atom_of_the_slab": "Ru, by 0.04 Å", "adatom's_Bader_charge_e": 0.06, "adatom's_Hirshfeld_moment_muB": 0.0, "change_in_the_work_function_eV": -0.18, "atoms_around_the_adatom_A": "Cu 0.00 0.00 0.00; Ru 0.00 -1.16 -2.20; Ru 1.38 1.20 -1.68; Ru -1.38 1.20 -1.68; Ru 0.00 3.35 -1.22; Ru 2.69 -1.12 -2.19; Ru -2.69 -1.12 -2.19; Ru 0.00 0.86 -3.86"}, "saddle on the terrace": {"energy_over_the_terrace_site_eV": 0.125, "nearest_neighbours_A": "2 Ru at 2.42", "distance_beyond_the_edge's_row_A": -3.39, "height_over_the_edge's_row_A": 1.99, "most_displaced_atom_of_the_slab": "Ru, by 0.06 Å", "adatom's_Bader_charge_e": 0.06, "adatom's_Hirshfeld_moment_muB": 0.0, "change_in_the_work_function_eV": -0.2, "adatom's_rough_share_of_the_motion_along_the_path": 0.98, "atoms_around_the_adatom_A": "Cu 0.00 0.00 0.00; Ru -0.74 -0.74 -2.18; Ru 0.67 1.64 -1.65; Ru 1.96 -0.70 -2.13; Ru -2.04 1.58 -1.63; Ru -0.72 3.77 -1.19; Ru 0.63 -2.97 -2.66; Ru 3.33 1.60 -1.65; Ru -0.71 1.28 -3.83; Ru -3.41 -0.71 -2.16"}, "site at the brink": {"energy_over_the_terrace_site_eV": 0.069, "nearest_neighbours_A": "2 Ru at 2.50, 1 Ru at 2.52", "distance_beyond_the_edge's_row_A": -1.48, "height_over_the_edge's_row_A": 1.99, "most_displaced_atom_of_the_slab": "Ru, by 0.05 Å", "adatom's_Bader_charge_e": 0.05, "adatom's_Hirshfeld_moment_muB": 0.0, "change_in_the_work_function_eV": -0.2, "atoms_around_the_adatom_A": "Cu 0.00 0.00 0.00; Ru 1.37 -0.29 -2.08; Ru -1.37 -0.29 -2.08; Ru 0.00 1.93 -1.62; Ru 0.00 -2.57 -2.58; Ru 2.68 1.88 -1.61; Ru -2.68 1.88 -1.61"}, "saddle of the descent by a hop": {"energy_over_the_terrace_site_eV": 0.511, "nearest_neighbours_A": "1 Ru at 2.43, 1 Ru at 2.44", "distance_beyond_the_edge's_row_A": 0.84, "height_over_the_edge's_row_A": 1.86, "most_displaced_atom_of_the_slab": "Ru, by 0.03 Å", "adatom's_Bader_charge_e": 0.01, "adatom's_Hirshfeld_moment_muB": 0.0, "change_in_the_work_function_eV": -0.15, "adatom's_rough_share_of_the_motion_along_the_path": 0.98, "atoms_around_the_adatom_A": "Cu 0.00 0.00 0.00; Ru 1.36 -0.41 -1.98; Ru -1.36 -0.41 -1.98; Ru 0.00 -2.54 -2.45; Ru 0.00 -0.59 -4.11; Ru 1.35 1.70 -3.58; Ru -1.35 1.70 -3.58"}, "site at the step's foot": {"energy_over_the_terrace_site_eV": -0.871, "nearest_neighbours_A": "2 Ru at 2.50, 2 Ru at 2.62, 1 Ru at 2.68", "distance_beyond_the_edge's_row_A": 2.26, "height_over_the_edge's_row_A": -0.01, "most_displaced_atom_of_the_slab": "Ru, by 0.04 Å", "adatom's_Bader_charge_e": 0.03, "adatom's_Hirshfeld_moment_muB": 0.0, "change_in_the_work_function_eV": -0.02, "atoms_around_the_adatom_A": "Cu 0.00 0.00 0.00; Ru 1.38 -0.10 -2.09; Ru -1.38 -0.10 -2.09; Ru -1.34 -2.20 -0.48; Ru 1.34 -2.20 -0.48; Ru 0.00 2.14 -1.61; Ru 0.00 -2.41 -2.61; Ru 2.69 2.14 -1.63; Ru -2.69 2.14 -1.63; Ru 0.00 1.10 -3.97"}, "saddle along the step's foot": {"energy_over_the_terrace_site_eV": -0.321, "nearest_neighbours_A": "1 Ru at 2.37, 1 Ru at 2.68, 2 Ru at 2.77", "distance_beyond_the_edge's_row_A": 2.72, "height_over_the_edge's_row_A": 0.03, "most_displaced_atom_of_the_slab": "Ru, by 0.10 Å", "adatom's_Bader_charge_e": 0.07, "adatom's_Hirshfeld_moment_muB": 0.0, "change_in_the_work_function_eV": -0.08, "adatom's_rough_share_of_the_motion_along_the_path": 0.99, "atoms_around_the_adatom_A": "Cu 0.00 0.00 0.00; Ru 0.00 -0.55 -2.30; Ru 0.00 -2.61 -0.62; Ru 1.33 1.69 -1.74; Ru -1.34 1.69 -1.74; Ru 2.69 -0.53 -2.21; Ru -2.69 -0.53 -2.21; Ru 2.68 -2.62 -0.62; Ru -2.69 -2.62 -0.62; Ru 1.34 -2.84 -2.74; Ru -1.35 -2.84 -2.74"}}, "clean_surface": {"work_function_eV": {"PBEsol": 4.84, "r²SCAN+rVV10": 4.81, "RPBE": 4.54}, "largest_Hirshfeld_moment_of_an_atom_muB": {"PBEsol": 0.0, "r²SCAN+rVV10": 1.0, "RPBE": 0.0}}, "free_atom": {"moment_muB": {"PBEsol": 1.0, "r²SCAN+rVV10": 1.0, "RPBE": 1.0}}, "notes_on_the_results": {"doubts": ["The clean slab is magnetic in r²SCAN+rVV10 (up to 1.00 μB on an atom), but not in PBEsol and RPBE. That magnetism may be an error of the functional, which its values then carry."]}, "run_times": ["r²SCAN+rVV10 relaxation of a bulk metal in the DFT code (2 atoms): 12 s on 8 vCPUs (AMD EPYC).", "r²SCAN+rVV10 relaxation of a clean slab (108 atoms): 6,406 s on 16 vCPUs (AMD EPYC).", "PBEsol relaxation of a bulk metal in the DFT code (2 atoms): 8 s on 8 vCPUs (AMD EPYC).", "PBEsol relaxation of a clean slab, 2 runs (108 atoms): 129 to 625 s each on 16 vCPUs (AMD EPYC).", "search for sites and paths on the learned potential PET-MAD-S v1.6.0 (109 atoms): 562 s on 8 vCPUs (AMD EPYC).", "PBEsol single points that steer the search in the DFT code, 5 runs (109 atoms): 76 to 1,005 s each on 16 vCPUs (AMD EPYC, Intel Xeon).", "search for sites and paths on the learned potential PET-OMAD-S v1.0.0, corrected to the DFT points so far, 4 runs (109 atoms): 148 to 412 s each on 8 vCPUs (AMD EPYC, Intel Xeon).", "PBEsol points that settle a minimum, and its search for lower states, in the DFT code, 5 runs (109 atoms): 496 to 763 s each on 16 vCPUs (AMD EPYC).", "PBEsol points that settle a saddle, and its search for lower states, in the DFT code, 3 runs (109 atoms): 591 to 1,109 s each on 16 vCPUs (AMD EPYC, Intel Xeon).", "PBEsol single point of a clean slab, with the search for lower states, in the DFT code (108 atoms): 435 s on 16 vCPUs (AMD EPYC).", "PBEsol states of a free atom in the DFT code (1 atoms): 11 s on 8 vCPUs (AMD EPYC).", "PBEsol single points for the adatom's vibrations in the DFT code, 6 runs (109 atoms): 326 to 664 s each on 16 vCPUs (AMD EPYC, Intel Xeon).", "r²SCAN+rVV10 single point of a clean slab, with the search for lower states, in the DFT code (108 atoms): 4,851 s on 16 vCPUs (AMD EPYC).", "r²SCAN+rVV10 states of a free atom in the DFT code (1 atoms): 31 s on 8 vCPUs (AMD EPYC).", "r²SCAN+rVV10 points that settle a minimum, and its search for lower states, in the DFT code, 3 runs (109 atoms): 2,041 to 4,106 s each on 32 vCPUs (AMD EPYC, Intel Xeon).", "r²SCAN+rVV10 points that settle a saddle, and its search for lower states, in the DFT code, 3 runs (109 atoms): 2,062 to 2,867 s each on 32 vCPUs (AMD EPYC).", "RPBE relaxation of a bulk metal in the DFT code (2 atoms): 8 s on 8 vCPUs (AMD EPYC).", "RPBE relaxation of a clean slab, 2 runs (108 atoms): 229 to 538 s each on 16 vCPUs (AMD EPYC).", "RPBE single point of a clean slab, with the search for lower states, in the DFT code (108 atoms): 675 s on 16 vCPUs (AMD EPYC).", "RPBE states of a free atom in the DFT code (1 atoms): 11 s on 8 vCPUs (AMD EPYC).", "RPBE points that settle a minimum, and its search for lower states, in the DFT code, 3 runs (109 atoms): 544 to 1,840 s each on 16 vCPUs (AMD EPYC, Intel Xeon).", "RPBE points that settle a saddle, and its search for lower states, in the DFT code, 3 runs (109 atoms): 642 to 1,715 s each on 16 vCPUs (Intel Xeon)."]}